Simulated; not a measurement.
{"formula": "La2SiO4Se", "space_group": "Pbcm", "property": "point defect", "of": {"defect": "Zr on La's site", "site": ["La", "4d", 0.3754, 0.5381, 0.25]}, "method": {"name": "r²SCAN supercell at one k-point, searched from several starting structures in PBEsol, corrected for its size, and set against HSE06's band edges", "program": "VASP 6.6.1, with our DFT code for the band edges and the permittivity, and pydefect 0.10.1 for the correction"}, "notes": ["O₂ is taken as no richer than at 1000 K and 1 bar, and all else is at 0 K.", "The remaining notes are on the crystal's structure and ground state.", "The gap in r²SCAN is typically 20 to 30% too narrow, by our tests."], "caution": "Some of these results are doubtful; see the notes after them.", "values": {"host_band_gap_eV": 3.75, "stable_charges": [1, 0, -1, -2, -3], "transition_levels": [{"charges": "+1/0", "above_valence_band_eV": 2.01, "below_conduction_band_eV": 1.75}, {"charges": "0/-1", "above_valence_band_eV": 2.67, "below_conduction_band_eV": 1.08}, {"charges": "-1/-2", "above_valence_band_eV": 3.13, "below_conduction_band_eV": 0.63}, {"charges": "-2/-3", "above_valence_band_eV": 3.39, "below_conduction_band_eV": 0.37}], "formation_energy_with_fermi_level_at_valence_band_top_eV": {"+1": 0.22, "0": 2.23, "-1": 4.9, "-2": 8.03, "-3": 11.41}, "formation_energy_with_fermi_level_in_mid_gap_eV": 2.1, "growth_for_these_energies": {"favours_the_defect": "most", "chemical_potentials_from_elements_at_0_K_eV": {"Zr": -1.94, "La": -3.15}, "in_equilibrium_with": ["solid La₂Se₃ (structure by analogy)", "solid ZrO₂ from the Materials Project", "solid ZrSi from the Materials Project", "solid ZrSiO₄ from the Materials Project"]}, "unpaired_electrons": {"+1": 0, "0": 1, "-1": 2, "-2": 1, "-3": null}, "capture_of_a_carrier": {"charge_before": 0, "captures": "hole", "zero_phonon_line_eV": 2.01, "relaxation_energy_eV": 0.72, "mean_phonon_energy_meV": 46, "huang_rhys_factor": 15.7, "classical_barrier_to_nonradiative_capture_eV": 0.57, "emission_peak_if_radiative_eV": 1.28, "emission_width_at_300_K_eV": 0.51}}, "structure": {"cell": {"a": 6.303, "b": 7.346, "c": 11.221}, "sites": [["La", "4c", 0.1067, 0.25, 0], ["La", "4d", 0.3754, 0.5381, 0.25], ["Si", "4c", 0.6114, 0.25, 0], ["O", "8e", 0.2341, 0.5789, 0.0325], ["O", "8e", 0.4529, 0.2313, 0.6154], ["Se", "4d", 0.0803, 0.8989, 0.25]], "relaxed_in": "r²SCAN", "starting_structure": "a calculated one from the Materials Project"}, "ground_state": {"method": "r²SCAN", "program": "our DFT code", "energy_above_hull_meV_per_atom": 0, "magnetic_order": "none"}, "notes_on_the_results": {"notes": ["Charges from +1 to −3 were calculated, in a supercell of 64 atoms whose images lie 9.7 Å apart. There, at one mean-value k-point, away from Γ, VASP relaxed 23 defect structures with PBEsol, and then, with r²SCAN, the best at each charge that the defect held. A relaxation stops, often at its first step in the second functional, once it is predicted to gain under 4 meV more in the first or 8 meV in the second, and that gain is counted. One that runs out of steps may have up to 50 meV left. The size correction (after Kumagai and Oba) uses a static permittivity of 16 to 32 by axis. Of two sites it is on the one that is lowest at a charge of +1, by 0.17 eV in PBEsol. Its other charges were started only there, and on another site its levels may differ.", "Aligned by the mean electrostatic potential, HSE06's valence-band top lies 0.29 eV below r²SCAN's, and its conduction-band bottom 0.53 eV above r²SCAN's, whose gap is 2.93 eV with the supercell's settings. Unless it is said below, a deep level stays put while those edges move, so its depth changes by that edge's shift.", "At a charge of +1, it has 6 O at 2.31 to 2.48 Å and 2 Se at 2.68 to 2.95 Å, where La had 6 O at 2.51 to 2.61 Å and 2 Se at 3.05 to 3.24 Å. At a charge of 0, with one unpaired electron and 89% of the atoms' spin on one Zr, it has 6 O at 2.37 to 2.61 Å and 2 Se at 2.77 to 2.84 Å, where La had 6 O at 2.51 to 2.61 Å and 2 Se at 3.05 to 3.24 Å, and lies 0.4 Å off the site. At a charge of −1, with two unpaired electrons and 76% of the atoms' spin on one Zr, it has 6 O at 2.40 to 2.93 Å and 2 Se at 2.72 to 3.00 Å, where La had 6 O at 2.51 to 2.61 Å and 2 Se at 3.05 to 3.24 Å, and lies 0.5 Å off the site. At a charge of −2, with one unpaired electron and 70% of the atoms' spin on one Zr, it has 6 O at 2.40 to 2.97 Å and 2 Se at 2.75 to 3.03 Å, where La had 6 O at 2.51 to 2.61 Å and 2 Se at 3.05 to 3.24 Å, and lies 0.5 Å off the site. At a charge of −3, it has 6 O at 2.35 to 3.07 Å and 2 Se at 2.75 to 3.10 Å, where La had 6 O at 2.51 to 2.61 Å and 2 Se at 3.05 to 3.24 Å, and lies 0.6 Å off the site.", "At a charge of 0 the defect can capture a hole from the valence-band top, which frees 2.01 eV. The atoms then move, by 4.2 amu^½ Å in mass-weighted distance, and give 0.72 eV to phonons, so the emission peaks at 1.28 eV. Of that relaxation, 0.30 eV is the correction for the cell's size, mostly for the ions' polarisation beyond it. The motion and its forces are only those within the cell. By the forces that set off that motion, the phonons' mean energy is 46 meV, and so the Huang–Rhys factor is 16. That makes the band 0.43 eV wide at half its height in the cold, and 0.51 eV at 300 K. The two states' parabolas cross 0.57 eV up, which is the classical barrier to capture without light. Any error in HSE06's gap passes into these energies. Stiff modes rule the phonons' mean energy, so the Huang–Rhys factor is a lower bound. This isn't the light of a transition within Zr's own d or f shells, which wasn't calculated. The hole is taken from its band's edge, though by this method it first traps itself in this crystal, by 0.40 eV, which would lower the zero-phonon line by as much. In our tests in GaN, this method's emission peaks were 0.15 to 0.9 eV too low.", "Where Zr has a partly filled d or f shell, its levels are less sure, since r²SCAN misplaces such a shell. The spin isn't settled, since with two unpaired electrons the charge of −3 lies only about 0.10 eV higher than with none. Much of the conduction-band bottom lies on La, whose 4f levels r²SCAN misplaces, so the defect's levels are less sure than usual.", "The level (−2/−3) lies inside r²SCAN's own conduction band, and would leave the gap if it moved with that edge to HSE06's. Each charge's spin was chosen at a k-point that splits degenerate levels, and in PBEsol unless another came close there, so a higher one may be the true one. Only the nearest neighbours are listed, so longer bonds may be left out. HSE06 often makes so wide a gap too narrow, by a few tenths of an eV or, in the widest, by over 2 eV, so levels may lie further from one edge or both than is given, and one just inside the true gap may be missed. The edges' error also passes into the formation energies of charged states, and of those with a shallow or localised carrier."], "on_the_method": {"known_error": "Twenty donors' levels were 0.15 eV from measured ones on average, but the seven deeper than 0.1 eV were 0.4 off and the worst 1.4; formation energies were 0.5 eV off for Schottky and Frenkel pairs, nearly all in halides, and a like calculation of neutral oxygen vacancies was 0.8 eV off."}}, "run_times": {"this_property": ["Our DFT code, r²SCAN single point (32 atoms, 16 k-points): 63 s on 4 vCPUs (AMD EPYC 7R43).", "Our DFT code, HSE06 single point (32 atoms, 16 k-points): 3.7 min on 16 vCPUs (Intel Xeon).", "Our DFT code, r²SCAN single point with band energies (32 atoms, 54 k-points, bands at 4 k-points): 17 s on 16 vCPUs (Intel Xeon).", "Our DFT code, r²SCAN DFPT Γ-point phonons, permittivity and Born charges with their ground state (32 atoms, 36 k-points, further k-points of its own for the field's response): 3.6 min on 16 vCPUs (AMD EPYC).", "pydefect, finite-size charge corrections, 27 runs: 2 to 4 s each on 4 vCPUs (AMD EPYC), summing to 65 s.", "Its runs, timed or not, include those on the perfect crystal, and any on an element, but not those behind its hull of competing phases."]}}